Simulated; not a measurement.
{"formula": "Ba(OCN)I", "space_group": "Pnma", "property": "Bader charges", "method": {"name": "r²SCAN, with Bader's analysis of the density", "program": "our DFT code", "known_error": "In our tests on over 100 crystals, our DFT code's and VASP's mean charges of an element differed by 0.01 e in the median, and by about 0.3 e at most, in perchlorates, where our DFT code's match a calculation with all the electrons."}, "notes": ["A Bader charge is not an oxidation state: in a salt it's usually smaller, and in an alloy it also counts how the atoms share the space.", "Our own script averages the atoms' charges, and gives any maximum of the density on a bond between two like atoms of a non-metal or metalloid to those atoms.", "The values leave out spin–orbit coupling.", "The remaining notes are on the crystal's structure and ground state.", "The gap in r²SCAN is typically 20 to 30% too narrow, by our tests.", "With spin–orbit coupling a gap in r²SCAN is usually too narrow, so it needn't be nearer the real one than the gap without."], "structure": {"cell": {"a": 8.58, "b": 4.652, "c": 11.952}, "sites": [["Ba", "4c", 0.2375, 0.25, 0.1517], ["C", "4c", 0.1174, 0.25, 0.4489], ["O", "4c", 0.069, 0.25, 0.3538], ["N", "4c", 0.1627, 0.25, 0.5427], ["I", "4c", 0.0904, 0.25, 0.8567]], "relaxed_in": "r²SCAN", "starting_structure": "a calculated one from the Open Quantum Materials Database"}, "values": {"mean_charges_e": {"Ba": 1.62, "C": 1.99, "O": -1.33, "N": -1.54, "I": -0.74}, "mean_basin_volumes_Å3": {"Ba": 26.7, "C": 6.1, "O": 17.0, "N": 19.7, "I": 49.8}}, "ground_state": {"method": "r²SCAN", "program": "our DFT code", "energy_above_hull_meV_per_atom": 45, "magnetic_order": "none"}, "run_times": {"this_property": ["Our DFT code, r²SCAN single point with Bader charges (20 atoms, 96 k-points): 46 s on 4 vCPUs (AMD EPYC)."]}}